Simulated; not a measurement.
{"formula": "Al2CS", "space_group": "P-4m2", "property": "point defect", "of": {"defect": "interstitial S"}, "method": {"name": "r²SCAN supercell at one k-point, searched from several starting structures in PBEsol, corrected for its size, and set against HSE06's band edges", "program": "VASP 6.6.1, with our DFT code for the band edges and the permittivity, and pydefect 0.10.1 for the correction"}, "notes": ["Charges from +4 to −2 were calculated, in a supercell of 64 atoms whose images lie 10.3 Å apart. There, at one mean-value k-point, away from Γ, VASP relaxed 26 defect structures with PBEsol, and then, with r²SCAN, the best at each charge that the defect held. A relaxation stops, often at its first step in the second functional, once it is predicted to gain under 4 meV more in the first or 8 meV in the second, and that gain is counted. One that runs out of steps may have up to 50 meV left. The size correction (after Kumagai and Oba) uses a static permittivity of 9.4 to 11.0 by axis.", "Aligned by the mean electrostatic potential, HSE06's valence-band top lies 0.46 eV below r²SCAN's, and its conduction-band bottom 0.08 eV below r²SCAN's, whose gap is 0.80 eV with the supercell's settings. Unless it is said below, a deep level stays put while those edges move, so its depth changes by that edge's shift."], "caution": "Some of these results are doubtful; see the notes after them.", "values": {"host_band_gap_eV": 1.19, "stable_charges": [2, 1], "further_charges_may_be_stable": true, "transition_levels": [{"charges": "+2/+1", "above_valence_band_eV": null, "below_conduction_band_eV": null}], "formation_energy_with_fermi_level_at_valence_band_top_eV": {"+3": 3.15, "+2": 2.96, "+1": null}, "formation_energy_with_fermi_level_in_mid_gap_eV": null, "growth_for_these_energies": {"favours_the_defect": "most", "chemical_potentials_from_elements_at_0_K_eV": {"S": -2.01}, "in_equilibrium_with": ["the phases into which the crystal would decompose, in its place", "elemental C", "solid Al₄C₃ from the Materials Project", "solid Al₄CS₄ from our own calculations"]}, "opposite_growth": {"chemical_potentials_from_elements_at_0_K_eV": {"S": -2.27}, "in_equilibrium_with": ["the phases into which the crystal would decompose, in its place", "elemental Al", "solid Al₄C₃ from the Materials Project", "solid Al₄CS₄ from our own calculations"], "adds_to_formation_energy_eV": 0.26}, "unpaired_electrons": {"+2": null, "+1": 1}}, "structure": {"cell": {"a": 3.443, "c": 5.131}, "sites": [["Al", "2g", 0, 0.5, 0.1885], ["C", "1a", 0, 0, 0], ["S", "1c", 0.5, 0.5, 0.5]], "relaxed_in": "r²SCAN", "starting_structure": "a calculated one from the Open Quantum Materials Database"}, "ground_state": {"method": "r²SCAN", "program": "our DFT code", "energy_above_hull_meV_per_atom": 48, "magnetic_order": "none"}, "notes_on_the_results": {"notes": ["It isn't known whether the defect can turn negative.", "At a charge of +2, it has 1 C at 1.70 Å, and one C atom has moved 1.0 Å away from it. At a charge of +1 the defect has the localised electron. 48% of its orbital is on one C, with 10% on another C and 7% on one S nearby. The first C's 2 bonds to Al, of 1.90 to 2.02 Å, shorten by between 0.03 and 0.06 Å.", "At a charge of 0 it or the atoms near it can rearrange, but the best such structure that was found misses being stable by 0.13 eV where it comes nearest: it has 1 C at 1.76 Å and 1 Al at 2.11 Å, and one Al atom has moved 0.9 Å away from it.", "These energies put the crystal 25 meV per atom above its competing phases of other formulas, which is within the functional's error, so it is taken as level with them, which narrows the chemical potentials' range or fixes them. From its element at 0 K, whatever else that would form, it costs 2.01 eV less.", "The following capture's numbers are only for information, and aren't settled, since the energy of one of its two charges isn't. At a charge of +1 the defect can capture a hole from the valence-band top, which frees 0.36 eV. The atoms then move, by 1.0 amu^½ Å in mass-weighted distance, and give 0.31 eV to phonons, so the emission peaks at 0.06 eV. Of that relaxation, 0.11 eV is the correction for the cell's size, mostly for the ions' polarisation beyond it. The motion and its forces are only those within the cell. By the forces that set off that motion, the phonons' mean energy is 60 meV, and so the Huang–Rhys factor is 5.1. That makes the band 0.32 eV wide at half its height in the cold, and 0.35 eV at 300 K. The two states' parabolas cross 0.00 eV up, which is the classical barrier to capture without light. Any error in HSE06's gap passes into these energies.", "The spin isn't settled, since with two unpaired electrons the charge of +2 lies only about 0.14 eV higher than with none.", "These further numbers aren't settled. By r²SCAN's own states, at +4, +3, +2, +1, 0 and −2, without the trapped one, the metastable (+1/0) lies 0.38 eV below the conduction-band bottom, and (+2/0) lies 0.37 eV below the conduction-band bottom.", "At a charge of +1 the electron is loosely trapped. In our tests such ones came out up to 1.1 eV deeper than in HSE06, so that charge's energy and levels aren't settled. Whether a charge more negative than +1 is stable isn't known, since that turns on an energy that this method can't give.", "These numbers aren't settled, and are only for information. With the Fermi level at the valence-band top, the formation energy came out at 3.33 eV at a charge of +1, 4.47 eV or less at 0 and 12.28 eV at −2. A bound isn't a run's energy, but that of the next charge with a weakly bound carrier added. A localised carrier's energy is from an orbital of the distorted cell without it, and moves with its band edge from r²SCAN to HSE06. Counted from the valence-band top, the runs put the level (+2/+1) at 0.36 eV. In mid-gap the formation energy came out at 3.92 eV.", "With the Fermi level at the valence-band top, the formation energy is 5.27 eV at a charge of +4. By these runs that charge is never stable, and in a larger cell the defect may not keep it.", "The size correction reaches 2.2 eV, so the energy at a charge of +3 is less sure. Each charge's spin was chosen at a k-point that splits degenerate levels, and in PBEsol unless another came close there, so a higher one may be the true one. Only its likeliest places were calculated, so a lower one may have been missed. Only the nearest neighbours are listed, so longer bonds may be left out.", "The remaining notes are on the crystal's structure and ground state.", "The crystal lies 48 meV per atom above another structure of this formula, one from OQMD in space group I-42d.", "At its size, the gap in r²SCAN is typically 20 to 40% too narrow, by our tests, and can be under half the real one."], "on_the_method": {"known_error": "This sort of defect wasn't checked systematically, but donors' levels deeper than 0.1 eV were 0.4 eV from measured ones on average, and anion vacancies' 0.6 eV; formation energies were 0.5 eV off for Schottky and Frenkel pairs, nearly all in halides, and a like calculation of neutral oxygen vacancies was 0.8 eV off."}}, "run_times": {"this_property": ["Our DFT code, r²SCAN single point (4 atoms, 150 k-points): 5 s on 4 vCPUs (Intel Xeon).", "Our DFT code, HSE06 single point with band energies (4 atoms, 256 k-points, bands at 1 k-point): 13 s on 16 vCPUs (Intel Xeon).", "Our DFT code, r²SCAN single point with band energies (4 atoms, 432 k-points, bands at 4 k-points): 8 s on 4 vCPUs (Intel Xeon).", "Our DFT code, r²SCAN DFPT Γ-point phonons, permittivity and Born charges with their ground state (4 atoms, 256 k-points, further k-points of its own for the field's response): 20 s on 4 vCPUs (AMD EPYC).", "pydefect, finite-size charge corrections, 31 runs: 2 to 4 s each on 4 vCPUs, summing to 70 s.", "Its runs, timed or not, include those on the perfect crystal, and any on an element, but not those behind its hull of competing phases."]}}